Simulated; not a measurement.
{"material": "monolayer PtS₂ on HfSiS", "family": "contacts to monolayer semiconductors", "design": {"channel": "PtS2", "contact": "HfSiS", "face": null}, "system": "monolayer PtS₂ on HfSiS", "channel": "PtS₂", "contact": "HfSiS", "contact_structure": "ZrSiS type", "contact_face": "(001)", "method": "One unstrained sheet on a slab of the contact, relaxed in r²SCAN+rVV10 by our DFT code, with 0.1 eV of Gaussian smearing, from a structure that the learned potential PET-MAD had chosen and relaxed. The free sheet's HSE06 band edges, with spin–orbit shifts from r²SCAN in VASP, are placed by the electrostatic potential at the sheet's innermost atoms. The values are the cells' weighted mean.", "check_against_measurements": {"summary": "Against published spectra of 18 monolayers on clean conductors (such as those of Bruix et al.), hole barriers were 0.20 eV off (root mean square, and 0.64 at worst), and the change from one channel to another 0.13 eV off, while three monolayer transistors' electron barriers (Xing et al. and Liu et al.) were 0.16 to 0.63 eV under the calculated ones. The change from one contact to another is much less sure: in those spectra it was 0.23 eV off, no better than predicting no change (0.20), and in devices, mostly of thicker flakes that were calculated as one sheet, it was 0.34 eV off against 0.42, a gain that rests on one laboratory's series, with only 5 of 14 large calculated changes measured at half their size or more. One more measured contact gave no result, as its relaxation didn't settle. A later comparison, with one spectrum each of MoSSe, WSSe, PtTe₂, phosphorene, arsenene and PbI₂ (such as that of Sakano et al.), was worse: their hole barriers were 0.38 eV off (0.73 for phosphorene), and a change of channel 0.41 eV, against 0.73 for predicting none. Beyond those, only the dichalcogenides of Mo and W, PtSe₂, InSe and GaSe were compared. The other properties, the metallic compounds and most of the other contacts weren't.", "properties": {"electron barrier": {"bar": "missed, with an error of 0.23 eV in a change of contact in spectra, against 0.20 for predicting no change, though it met the bar in devices and, over all the spectra, for a change of channel", "least_change_taken_as_resolved": "0.45 eV"}, "hole barrier": {"bar": "missed, with an error of 0.23 eV in a change of contact in spectra, against 0.20 for predicting no change, though it met the bar in devices and, over all the spectra, for a change of channel", "least_change_taken_as_resolved": "0.45 eV"}}, "failed": {"a barrier's change between two contacts, against spectra": "an error in a change of 0.23 eV, against a bar of 0.40 and 0.20 for predicting no change, though it beat that against devices"}}, "limits": "This is an ideal, clean and static contact to an undoped sheet, unlike a metal that is evaporated straight onto one. The free sheet's edges are moved rigidly, which leaves out the contact's screening of the gap and the mixing of their states. Barriers read from transistors can be far lower. Only pure Fe, Co and Ni have spin, and no charge density wave is looked for, though a contact's free top layer can relax into one. The sheet can shift one thin slab's work function by up to about 0.3 eV.", "definitions": "The electron barrier is the sheet's conduction edge less the Fermi level, and the hole barrier the Fermi level less its valence edge. The spacing is between the two facing planes of atoms. The work of separation parts the two without letting either relax.", "free_sheet": {"structure": "1T", "lattice_A": [3.523, 3.523], "ionisation_energy_eV": 6.964, "electron_affinity_eV": 4.313}, "values": {"electron_barrier_eV": 0.647, "hole_barrier_eV": 2.004, "work_function_of_slab_underside_eV": 4.729, "vacuum_level_change_on_adding_sheet_eV": 0.24, "rigid_work_of_separation_J_per_m2": 0.294, "spacing_between_outer_planes_A": 3.196}, "cells": [{"contact_thickness": "2 layers", "contact_strains": [0.001, -0.0092], "area_A2": 86.0, "weight": 0.834, "values": {"electron_barrier_eV": 0.643, "hole_barrier_eV": 2.007, "work_function_of_slab_underside_eV": 4.72, "vacuum_level_change_on_adding_sheet_eV": 0.245, "rigid_work_of_separation_J_per_m2": 0.294, "spacing_between_outer_planes_A": 3.2}, "largest_force_eV_per_A": 0.006, "structure_from_learned_potential": {"cell_A": [[3.523, 0.0, 0.0], [0.0, 24.41, 0.0], [0.0, 0.0, 34.15]], "symbols": ["Pt", "S", "S", "Pt", "S", "S", "Pt", "S", "S", "Pt", "S", "S", "Pt", "S", "S", "Pt", "S", "S", "Pt", "S", "S", "Pt", "S", "S", "S", "S", "S", "S", "S", "S", "S", "Hf", "Hf", "Hf", "Hf", "Hf", "Hf", "Hf", "Si", "Si", "Si", "Si", "Si", "Si", "Si", "Si", "Si", "Si", "Si", "Si", "Si", "Si", "Hf", "Hf", "Hf", "Hf", "Hf", "Hf", "Hf", "S", "S", "S", "S", "S", "S", "S", "S", "S", "S", "S", "S", "S", "S", "Hf", "Hf", "Hf", "Hf", "Hf", "Hf", "Hf", "Si", "Si", "Si", "Si", "Si", "Si", "Si", "Si", "Si", "Si", "Si", "Si", "Si", "Si", "Hf", "Hf", "Hf", "Hf", "Hf", "Hf", "Hf", "S", "S", "S", "S", "S", "S", "S"], "positions_A": [[2.686, 4.292, 25.224], [2.677, 6.332, 26.45], [4.469, 5.318, 23.968], [4.44, 7.368, 25.226], [4.44, 9.33, 26.579], [6.183, 8.471, 24.039], [2.679, 10.432, 25.41], [2.676, 12.354, 26.834], [4.451, 11.559, 24.258], [4.438, 13.474, 25.675], [4.442, 15.427, 27.073], [6.193, 14.571, 24.511], [2.68, 16.512, 25.872], [2.674, 18.551, 27.15], [4.447, 17.535, 24.648], [4.437, 19.555, 25.876], [4.448, 21.671, 27.007], [6.192, 20.495, 24.582], [2.684, 22.596, 25.677], [2.668, 24.733, 26.743], [4.457, 23.501, 24.347], [4.432, 25.638, 25.409], [4.448, 27.748, 26.516], [6.176, 26.582, 24.098], [0.013, 20.93, 21.25], [-0.012, 17.433, 21.249], [0.012, 13.939, 21.242], [-0.005, 10.453, 21.226], [-0.003, 6.973, 21.208], [0.01, 3.494, 21.214], [-0.009, 0.011, 21.239], [1.763, 19.181, 20.272], [1.763, 15.69, 20.27], [1.764, 12.201, 20.268], [1.762, 8.716, 20.264], [1.761, 5.232, 20.266], [1.765, 1.748, 20.268], [1.763, 22.671, 20.273], [-0.002, 19.181, 18.142], [-0.002, 15.692, 18.14], [-0.002, 12.205, 18.137], [-0.002, 8.719, 18.133], [-0.002, 5.232, 18.133], [-0.001, 1.745, 18.135], [-0.002, 22.669, 18.14], [1.76, 20.925, 18.138], [1.759, 17.437, 18.138], [1.76, 13.949, 18.136], [1.759, 10.462, 18.133], [1.759, 6.975, 18.13], [1.76, 3.489, 18.132], [1.759, 0.002, 18.136], [0.0, 20.923, 16.002], [0.0, 17.436, 16.002], [0.0, 13.949, 16.002], [0.0, 10.461, 16.002], [0.0, 6.974, 16.002], [0.0, 3.487, 16.002], [0.0, 0.0, 16.002], [1.762, 19.179, 15.099], [1.762, 15.692, 15.099], [1.762, 12.205, 15.099], [1.762, 8.718, 15.099], [1.762, 5.231, 15.099], [1.762, 1.744, 15.099], [1.762, 22.666, 15.099], [0.0, 20.923, 13.15], [0.0, 17.436, 13.15], [0.0, 13.949, 13.15], [0.0, 10.461, 13.15], [0.0, 6.974, 13.15], [0.0, 3.487, 13.15], [0.0, 0.0, 13.15], [1.762, 19.179, 12.25], [1.762, 15.692, 12.25], [1.762, 12.205, 12.25], [1.762, 8.718, 12.25], [1.762, 5.231, 12.25], [1.762, 1.744, 12.25], [1.762, 22.666, 12.25], [0.0, 19.179, 10.112], [0.0, 15.692, 10.112], [0.0, 12.205, 10.112], [0.0, 8.718, 10.112], [0.0, 5.231, 10.112], [0.0, 1.744, 10.112], [0.0, 22.666, 10.112], [1.762, 20.923, 10.112], [1.762, 17.436, 10.112], [1.762, 13.949, 10.112], [1.762, 10.461, 10.112], [1.762, 6.974, 10.112], [1.762, 3.487, 10.112], [1.762, 0.0, 10.112], [0.0, 20.923, 7.989], [0.0, 17.436, 7.989], [0.0, 13.949, 7.989], [0.0, 10.461, 7.989], [0.0, 6.974, 7.989], [0.0, 3.487, 7.989], [0.0, 0.0, 7.989], [1.762, 19.179, 7.0], [1.762, 15.692, 7.0], [1.762, 12.205, 7.0], [1.762, 8.718, 7.0], [1.762, 5.231, 7.0], [1.762, 1.744, 7.0], [1.762, 22.666, 7.0]]}, "structure_after_dft": {"cell_A": [[3.523, 0.0, 0.0], [0.0, 24.41, 0.0], [0.0, 0.0, 34.15]], "symbols": ["Pt", "S", "S", "Pt", "S", "S", "Pt", "S", "S", "Pt", "S", "S", "Pt", "S", "S", "Pt", "S", "S", "Pt", "S", "S", "Pt", "S", "S", "S", "S", "S", "S", "S", "S", "S", "Hf", "Hf", "Hf", "Hf", "Hf", "Hf", "Hf", "Si", "Si", "Si", "Si", "Si", "Si", "Si", "Si", "Si", "Si", "Si", "Si", "Si", "Si", "Hf", "Hf", "Hf", "Hf", "Hf", "Hf", "Hf", "S", "S", "S", "S", "S", "S", "S", "S", "S", "S", "S", "S", "S", "S", "Hf", "Hf", "Hf", "Hf", "Hf", "Hf", "Hf", "Si", "Si", "Si", "Si", "Si", "Si", "Si", "Si", "Si", "Si", "Si", "Si", "Si", "Si", "Hf", "Hf", "Hf", "Hf", "Hf", "Hf", "Hf", "S", "S", "S", "S", "S", "S", "S"], "positions_A": [[2.68, 4.293, 25.388], [2.673, 6.331, 26.61], [4.454, 5.315, 24.131], [4.436, 7.365, 25.387], [4.436, 9.338, 26.725], [6.186, 8.456, 24.191], [2.674, 10.427, 25.55], [2.673, 12.371, 26.945], [4.444, 11.539, 24.384], [4.435, 13.472, 25.774], [4.438, 15.444, 27.141], [6.191, 14.554, 24.594], [2.675, 16.512, 25.931], [2.67, 18.549, 27.198], [4.442, 17.529, 24.7], [4.434, 19.553, 25.93], [4.441, 21.649, 27.086], [6.19, 20.505, 24.645], [2.677, 22.594, 25.773], [2.668, 24.712, 26.869], [4.446, 23.517, 24.458], [4.432, 25.64, 25.55], [4.443, 27.737, 26.671], [6.183, 26.591, 24.245], [0.013, 20.931, 21.227], [-0.013, 17.434, 21.23], [0.013, 13.938, 21.224], [-0.008, 10.451, 21.215], [-0.0, 6.971, 21.206], [0.006, 3.494, 21.208], [-0.011, 0.012, 21.221], [1.761, 19.181, 20.234], [1.761, 15.69, 20.233], [1.764, 12.201, 20.23], [1.758, 8.715, 20.227], [1.764, 5.23, 20.227], [1.759, 1.746, 20.229], [1.763, 22.67, 20.232], [-0.0, 19.18, 18.108], [0.0, 15.691, 18.107], [0.0, 12.204, 18.105], [-0.001, 8.717, 18.102], [0.0, 5.231, 18.102], [-0.0, 1.744, 18.103], [0.0, 22.668, 18.106], [1.762, 20.924, 18.101], [1.761, 17.435, 18.101], [1.762, 13.947, 18.1], [1.761, 10.46, 18.097], [1.761, 6.974, 18.095], [1.762, 3.488, 18.096], [1.761, 0.001, 18.098], [0.0, 20.923, 15.947], [0.0, 17.436, 15.947], [0.0, 13.949, 15.947], [0.0, 10.461, 15.947], [0.0, 6.974, 15.947], [0.0, 3.487, 15.947], [0.0, 0.0, 15.947], [1.762, 19.179, 15.059], [1.762, 15.692, 15.059], [1.762, 12.205, 15.059], [1.762, 8.718, 15.059], [1.762, 5.231, 15.059], [1.762, 1.744, 15.059], [1.762, 22.666, 15.059], [0.0, 20.923, 13.13], [0.0, 17.436, 13.13], [0.0, 13.949, 13.13], [0.0, 10.461, 13.13], [0.0, 6.974, 13.13], [0.0, 3.487, 13.13], [0.0, 0.0, 13.13], [1.762, 19.179, 12.243], [1.762, 15.692, 12.243], [1.762, 12.205, 12.243], [1.762, 8.718, 12.243], [1.762, 5.231, 12.243], [1.762, 1.744, 12.243], [1.762, 22.666, 12.243], [0.0, 19.179, 10.088], [0.0, 15.692, 10.088], [0.0, 12.205, 10.088], [0.0, 8.718, 10.088], [0.0, 5.231, 10.088], [0.0, 1.744, 10.088], [0.0, 22.666, 10.088], [1.762, 20.923, 10.088], [1.762, 17.436, 10.088], [1.762, 13.949, 10.088], [1.762, 10.461, 10.088], [1.762, 6.974, 10.088], [1.762, 3.487, 10.088], [1.762, 0.0, 10.088], [0.0, 20.923, 7.96], [0.0, 17.436, 7.96], [0.0, 13.949, 7.96], [0.0, 10.461, 7.96], [0.0, 6.974, 7.96], [0.0, 3.487, 7.96], [0.0, 0.0, 7.96], [1.762, 19.179, 6.958], [1.762, 15.692, 6.958], [1.762, 12.205, 6.958], [1.762, 8.718, 6.958], [1.762, 5.231, 6.958], [1.762, 1.744, 6.958], [1.762, 22.666, 6.958]]}}, {"contact_thickness": "2 layers", "contact_strains": [0.0403, 0.001], "area_A2": 64.5, "weight": 0.166, "values": {"electron_barrier_eV": 0.663, "hole_barrier_eV": 1.988, "work_function_of_slab_underside_eV": 4.772, "vacuum_level_change_on_adding_sheet_eV": 0.213, "rigid_work_of_separation_J_per_m2": 0.294, "spacing_between_outer_planes_A": 3.177}, "largest_force_eV_per_A": 0.007, "structure_from_learned_potential": {"cell_A": [[3.523, 0.0, 0.0], [0.0, 18.308, 0.0], [0.0, 0.0, 33.778]], "symbols": ["Pt", "S", "S", "Pt", "S", "S", "Pt", "S", "S", "Pt", "S", "S", "Pt", "S", "S", "Pt", "S", "S", "S", "S", "S", "S", "S", "Hf", "Hf", "Hf", "Hf", "Hf", "Si", "Si", "Si", "Si", "Si", "Si", "Si", "Si", "Si", "Si", "Hf", "Hf", "Hf", "Hf", "Hf", "S", "S", "S", "S", "S", "S", "S", "S", "S", "S", "Hf", "Hf", "Hf", "Hf", "Hf", "Si", "Si", "Si", "Si", "Si", "Si", "Si", "Si", "Si", "Si", "Hf", "Hf", "Hf", "Hf", "Hf", "S", "S", "S", "S", "S"], "positions_A": [[0.928, 7.784, 25.008], [0.93, 9.74, 26.365], [2.671, 8.884, 23.814], [2.691, 10.841, 25.198], [2.686, 12.768, 26.627], [4.464, 11.962, 24.049], [0.926, 13.879, 25.454], [0.93, 15.894, 26.778], [2.678, 14.93, 24.261], [2.69, 16.925, 25.522], [2.677, 19.04, 26.661], [4.461, 17.871, 24.237], [0.918, 19.969, 25.33], [0.938, 22.104, 26.394], [2.665, 20.881, 24.0], [2.699, 23.021, 25.07], [2.689, 25.082, 26.25], [4.481, 24.013, 23.78], [0.025, 14.64, 20.991], [-0.012, 10.976, 20.98], [-0.006, 7.322, 20.967], [0.014, 3.668, 20.982], [-0.02, 0.005, 21.0], [1.764, 12.811, 20.058], [1.763, 9.152, 20.059], [1.759, 5.492, 20.064], [1.765, 1.833, 20.062], [1.764, 16.476, 20.059], [-0.0, 12.814, 17.939], [-0.003, 9.154, 17.937], [-0.002, 5.492, 17.938], [-0.002, 1.832, 17.94], [-0.001, 16.478, 17.941], [1.762, 14.646, 17.953], [1.758, 10.984, 17.951], [1.758, 7.323, 17.95], [1.76, 3.663, 17.952], [1.758, 0.002, 17.954], [0.0, 14.646, 15.827], [0.0, 10.984, 15.827], [0.0, 7.323, 15.827], [0.0, 3.662, 15.827], [0.0, 0.0, 15.827], [1.762, 12.815, 14.958], [1.762, 9.154, 14.958], [1.762, 5.492, 14.958], [1.762, 1.831, 14.958], [1.762, 16.477, 14.958], [0.0, 14.646, 13.05], [0.0, 10.984, 13.05], [0.0, 7.323, 13.05], [0.0, 3.662, 13.05], [0.0, 0.0, 13.05], [1.762, 12.815, 12.184], [1.762, 9.154, 12.184], [1.762, 5.492, 12.184], [1.762, 1.831, 12.184], [1.762, 16.477, 12.184], [0.0, 12.815, 10.062], [0.0, 9.154, 10.062], [0.0, 5.492, 10.062], [0.0, 1.831, 10.062], [0.0, 16.477, 10.062], [1.762, 14.646, 10.062], [1.762, 10.984, 10.062], [1.762, 7.323, 10.062], [1.762, 3.662, 10.062], [1.762, 0.0, 10.062], [0.0, 14.646, 7.95], [0.0, 10.984, 7.95], [0.0, 7.323, 7.95], [0.0, 3.662, 7.95], [0.0, 0.0, 7.95], [1.762, 12.815, 7.0], [1.762, 9.154, 7.0], [1.762, 5.492, 7.0], [1.762, 1.831, 7.0], [1.762, 16.477, 7.0]]}, "structure_after_dft": {"cell_A": [[3.523, 0.0, 0.0], [0.0, 18.308, 0.0], [0.0, 0.0, 33.778]], "symbols": ["Pt", "S", "S", "Pt", "S", "S", "Pt", "S", "S", "Pt", "S", "S", "Pt", "S", "S", "Pt", "S", "S", "S", "S", "S", "S", "S", "Hf", "Hf", "Hf", "Hf", "Hf", "Si", "Si", "Si", "Si", "Si", "Si", "Si", "Si", "Si", "Si", "Hf", "Hf", "Hf", "Hf", "Hf", "S", "S", "S", "S", "S", "S", "S", "S", "S", "S", "Hf", "Hf", "Hf", "Hf", "Hf", "Si", "Si", "Si", "Si", "Si", "Si", "Si", "Si", "Si", "Si", "Hf", "Hf", "Hf", "Hf", "Hf", "S", "S", "S", "S", "S"], "positions_A": [[0.923, 7.78, 25.186], [0.925, 9.751, 26.521], [2.675, 8.863, 23.982], [2.686, 10.836, 25.344], [2.682, 12.789, 26.735], [4.455, 11.937, 24.176], [0.922, 13.878, 25.549], [0.929, 15.899, 26.851], [2.677, 14.918, 24.342], [2.688, 16.923, 25.596], [2.68, 19.02, 26.754], [4.457, 17.879, 24.316], [0.921, 19.968, 25.441], [0.932, 22.078, 26.54], [2.674, 20.899, 24.126], [2.692, 23.021, 25.235], [2.684, 25.073, 26.424], [4.464, 24.017, 23.954], [0.022, 14.64, 20.974], [-0.014, 10.974, 20.972], [-0.002, 7.322, 20.968], [0.013, 3.672, 20.972], [-0.02, 0.008, 20.978], [1.763, 12.813, 20.02], [1.758, 9.152, 20.022], [1.764, 5.492, 20.024], [1.759, 1.833, 20.021], [1.762, 16.478, 20.019], [0.001, 12.814, 17.904], [-0.001, 9.153, 17.903], [0.0, 5.492, 17.904], [-0.001, 1.832, 17.904], [0.0, 16.477, 17.905], [1.763, 14.645, 17.918], [1.761, 10.983, 17.918], [1.761, 7.322, 17.917], [1.762, 3.663, 17.918], [1.76, 0.001, 17.918], [0.0, 14.646, 15.772], [0.0, 10.984, 15.772], [0.0, 7.323, 15.772], [0.0, 3.662, 15.772], [0.0, 0.0, 15.772], [1.762, 12.815, 14.914], [1.762, 9.154, 14.914], [1.762, 5.492, 14.914], [1.762, 1.831, 14.914], [1.762, 16.477, 14.914], [0.0, 14.646, 13.015], [0.0, 10.984, 13.015], [0.0, 7.323, 13.015], [0.0, 3.662, 13.015], [0.0, 0.0, 13.015], [1.762, 12.815, 12.158], [1.762, 9.154, 12.158], [1.762, 5.492, 12.158], [1.762, 1.831, 12.158], [1.762, 16.477, 12.158], [0.0, 12.815, 10.019], [0.0, 9.154, 10.019], [0.0, 5.492, 10.019], [0.0, 1.831, 10.019], [0.0, 16.477, 10.019], [1.762, 14.646, 10.019], [1.762, 10.984, 10.019], [1.762, 7.323, 10.019], [1.762, 3.662, 10.019], [1.762, 0.0, 10.019], [0.0, 14.646, 7.91], [0.0, 10.984, 7.91], [0.0, 7.323, 7.91], [0.0, 3.662, 7.91], [0.0, 0.0, 7.91], [1.762, 12.815, 6.942], [1.762, 9.154, 6.942], [1.762, 5.492, 6.942], [1.762, 1.831, 6.942], [1.762, 16.477, 6.942]]}}], "notes_on_the_results": {"notes": ["in the first cell, the atoms of the sheet's lowest plane lie from 2.91 to 3.48 Å over the contact's top plane, and the barriers are means over places that differ by up to 0.11 eV"]}, "run_times": ["starting structure from the learned potential PET-MAD, 2 runs (78 to 108 atoms): 37 to 38 s each on 16 vCPUs (AMD EPYC, Intel Xeon).", "r²SCAN+rVV10 relaxation in our DFT code (108 atoms): 709 s on 60 vCPUs (AMD EPYC).", "r²SCAN+rVV10 single point in our DFT code, 2 runs (78 to 108 atoms): 112 to 278 s each on 60 vCPUs (AMD EPYC, Intel Xeon).", "r²SCAN+rVV10 single points on the whole and its two parts in our DFT code (108 atoms): 436 s on 60 vCPUs (Intel Xeon).", "r²SCAN+rVV10 relaxation in our DFT code (78 atoms): 645 s on 16 vCPUs (AMD EPYC).", "r²SCAN+rVV10 single points on the whole and its two parts in our DFT code (78 atoms): 274 s on 16 vCPUs (AMD EPYC)."]}